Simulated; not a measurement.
{"formula": "C12H18Br4", "space_group": "Cc", "property": "point defect", "of": {"defect": "Se on Br's site", "site": ["Br", "4a", 0.2901, 0.46, 0.6397]}, "method": {"name": "r²SCAN+rVV10 supercell at one k-point, searched from several starting structures in PBEsol, corrected for its size, and set against HSE06's band edges", "program": "VASP 6.6.1, with our DFT code for the band edges and the permittivity, and pydefect 0.10.1 for the correction", "known_error": "Twenty-four acceptors' levels were 0.26 eV from measured ones on average, and mostly too deep; formation energies were 0.5 eV off for Schottky and Frenkel pairs, nearly all in halides, and a like calculation of neutral oxygen vacancies was 0.8 eV off."}, "notes": ["Charges from +1 to −1 were calculated, in a supercell of 204 atoms whose images lie 11.4 Å apart. There, at one mean-value k-point, away from Γ, VASP relaxed 14 defect structures with PBEsol, and then, with r²SCAN+rVV10, the best at each charge that the defect held. A relaxation stops, often at its first step in the second functional, once it is predicted to gain under 4 meV more in the first or 8 meV in the second, and that gain is counted. One that runs out of steps may have up to 50 meV left. The size correction (after Kumagai and Oba) uses a static permittivity of 2.9 to 3.2 by axis. Of three sites it is on the one that is lowest at a charge of −1, by 0.07 and 0.20 eV in PBEsol. Its other charges were started only there, and on another site its levels may differ. Of the four sites that Br has, only three were calculated.", "The remaining notes are on the crystal's structure and ground state.", "In a crystal of molecules, the gap in r²SCAN+rVV10 was typically 35 to 45% narrower than by G₀W₀ in our tests."], "caution": "Some of these results are doubtful; see the notes after them.", "structure": {"cell": {"a": 6.545, "b": 31.113, "c": 7.548, "beta": 108.2}, "sites": [["C", "4a", 0, 0.0491, 0], ["C", "4a", 0.0085, 0.0815, 0.685], ["C", "4a", 0.1967, 0.1051, 0.2447], ["C", "4a", 0.2086, 0.1086, 0.7373], ["C", "4a", 0.2106, 0.0658, 0.1306], ["C", "4a", 0.2081, 0.1514, 0.7276], ["C", "4a", 0.3346, 0.1904, 0.0943], ["C", "4a", 0.3914, 0.2121, 0.9366], ["C", "4a", 0.3915, 0.4221, 0.3332], ["C", "4a", 0.4026, 0.1796, 0.7861], ["C", "4a", 0.4097, 0.1286, 0.3313], ["C", "4a", 0.4786, 0.1535, 0.1872], ["H", "4a", 0.0342, 0.3948, 0.899], ["H", "4a", 0.021, 0.017, 0.9513], ["H", "4a", 0.0443, 0.2709, 0.4905], ["H", "4a", 0.0487, 0.34, 0.3345], ["H", "4a", 0.0436, 0.0492, 0.6457], ["H", "4a", 0.0539, 0.1681, 0.6786], ["H", "4a", 0.0766, 0.1268, 0.1556], ["H", "4a", 0.1312, 0.0956, 0.3552], ["H", "4a", 0.1702, 0.1782, 0.043], ["H", "4a", 0.2333, 0.4362, 0.2646], ["H", "4a", 0.2682, 0.2361, 0.8747], ["H", "4a", 0.3184, 0.0707, 0.0474], ["H", "4a", 0.3629, 0.0918, 0.784], ["H", "4a", 0.3642, 0.3899, 0.3804], ["H", "4a", 0.3941, 0.1505, 0.4391], ["H", "4a", 0.3921, 0.4044, 0.0615], ["H", "4a", 0.4161, 0.1984, 0.6675], ["H", "4a", 0.4901, 0.132, 0.0766], ["Br", "4a", 0.2785, 0.3263, 0.7948], ["Br", "4a", 0.2901, 0.46, 0.6397], ["Br", "4a", 0.3119, 0.2344, 0.2777], ["Br", "4a", 0.3645, 0.02, 0.3069]], "relaxed_in": "r²SCAN+rVV10", "starting_structure": "a measured one from the Crystallography Open Database"}, "values": {"host_band_gap_eV": 5.36, "stable_charges": [1, 0, -1], "transition_levels": [{"charges": "+1/0", "above_valence_band_eV": 0.25, "below_conduction_band_eV": 5.11}, {"charges": "0/-1", "above_valence_band_eV": 2.81, "below_conduction_band_eV": 2.55}], "formation_energy_with_fermi_level_at_valence_band_top_eV": {"+1": 1.22, "0": 1.47, "-1": 4.27}, "formation_energy_with_fermi_level_in_mid_gap_eV": 1.47, "growth_for_these_energies": {"chemical_potentials_from_elements_at_0_K_eV": {"Se": 0.0, "Br": -0.21}, "in_equilibrium_with": ["the phases into which the crystal would decompose, in its place", "elemental C", "elemental Se", "solid HBr from the Materials Project", "solid CH₄ from the Materials Project"]}, "unpaired_electrons": {"+1": 2, "0": 1, "-1": 0}, "capture_of_a_carrier": {"charge_before": -1, "captures": "hole", "zero_phonon_line_eV": 2.81, "relaxation_energy_eV": 0.21, "mean_phonon_energy_meV": 84, "huang_rhys_factor": null, "classical_barrier_to_nonradiative_capture_eV": 8.15, "emission_peak_if_radiative_eV": 2.6, "emission_width_at_300_K_eV": 0.32}}, "ground_state": {"method": "r²SCAN+rVV10", "program": "our DFT code", "energy_above_hull_meV_per_atom": 88, "magnetic_order": "none"}, "notes_on_the_results": {"notes": ["Aligned by the mean electrostatic potential, HSE06's valence-band top lies 0.48 eV below r²SCAN+rVV10's, and its conduction-band bottom 0.47 eV above r²SCAN+rVV10's, whose gap is 4.41 eV with the supercell's settings. Unless it is said below, a deep level stays put while those edges move, so its depth changes by that edge's shift.", "At a charge of −1, it has 1 C at 2.00 Å, where Br had 1 C at 2.00 Å. At a charge of 0, with one unpaired electron and 85% of the atoms' spin on one Se, it has 1 C at 1.98 Å, where Br had 1 C at 2.00 Å. At a charge of +1, with two unpaired electrons and 63% of the atoms' spin on one Se, it has 1 C at 1.95 Å, where Br had 1 C at 2.00 Å, and lies 0.7 Å off the site.", "By these energies the crystal can't form from Br₂ and H₂ at 1000 K and 1 bar (−1.08 eV for Br and −0.71 eV for H), so, of the growths that its competing phases allow, the one that needs the least of those gases is taken, whether or not it is the best. These energies put the crystal 88 meV per atom above its competing phases of other formulas, so it is taken as level with them, which narrows the chemical potentials' range or fixes them.", "At a charge of −1 the defect can capture a hole from the valence-band top, which frees 2.81 eV. The atoms then move, by 3.1 amu^½ Å in mass-weighted distance, and give 0.21 eV to phonons, so the emission peaks at 2.60 eV. Of that relaxation, 0.04 eV is the correction for the cell's size, mostly for the ions' polarisation beyond it. The motion and its forces are only those within the cell. By the forces that set off that motion, the phonons' mean energy is 84 meV, and so the Huang–Rhys factor is 2.5. That makes the band 0.31 eV wide at half its height in the cold, and 0.32 eV at 300 K. The two states' parabolas cross 8.2 eV up, which is the classical barrier to capture without light. Any error in HSE06's gap passes into these energies. Stiff modes rule the phonons' mean energy, and far softer ones the atoms' motion, so that Huang–Rhys factor can't be trusted. The hole is taken from its band's edge, though by this method it first traps itself in this crystal, by perhaps 0.18 eV, which would lower the zero-phonon line by as much. In our tests in GaN, this method's emission peaks were 0.15 to 0.9 eV too low.", "With the Fermi level less than 1.08 eV below the conduction-band bottom its energy is below zero, so it would form until it had pushed the Fermi level back. No growth is in equilibrium with so unstable a crystal. Its own atoms' chemical potentials are on average 0.09 eV higher than those that are used, and one element's may be many times that, which would shift the formation energies, but not the levels.", "The level (+1/0) lies inside r²SCAN's own valence band, and would leave the gap if it moved with that edge to HSE06's. By this method, the last hole at a charge of +1 is bound hardly more deeply, if at all, than one that traps itself in the perfect crystal, which gains perhaps 0.18 eV with its self-interaction avoided. So it may belong or pass to the host, and that charge may not be stable. Each charge's spin was chosen at a k-point that splits degenerate levels, and in PBEsol unless another came close there, so a higher one may be the true one. Only the nearest neighbours are listed, so longer bonds may be left out. HSE06 often makes so wide a gap too narrow, by a few tenths of an eV or, in the widest, by over 2 eV, so levels may lie further from one edge or both than is given, and one just inside the true gap may be missed. The edges' error also passes into the formation energies of charged states, and of those with a shallow or localised carrier."]}, "run_times": {"this_property": ["Our DFT code, r²SCAN single point, 2 runs (68 atoms): 12 s (15 k-points) and 27 s (60 k-points) on 16 vCPUs (AMD EPYC).", "Our DFT code, r²SCAN single point with band energies, 3 runs (68 atoms): from 17 s (15 k-points, bands at 13 k-points) to 29 s (15 k-points, bands at 35 k-points) on 16 vCPUs (AMD EPYC), summing to 65 s.", "Our DFT code, HSE06 single point with band energies (68 atoms, 9 k-points, bands at 2 k-points): 2.0 min on 32 vCPUs (AMD EPYC).", "Our DFT code, r²SCAN DFPT Γ-point phonons, permittivity and Born charges with their ground state (68 atoms, 15 k-points, further k-points of its own for the field's response): 5.5 min on 16 vCPUs (AMD EPYC).", "pydefect, finite-size charge corrections, 15 runs: 2 to 4 s each on 4 vCPUs, summing to 39 s.", "Its runs, timed or not, include those on the perfect crystal, and any on an element, but not those behind its hull of competing phases."]}}